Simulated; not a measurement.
{"formula": "YCrSeO6", "space_group": "P-31c", "property": "surface energy and band edges", "of": {"face": "(1 0 -1 2)", "termination": "O, with 2 O at 0.11 Å, O at 0.31 Å, CrSe at 0.62 Å and 2 O at 0.90 Å beneath it as cut"}, "method": {"name": "r²SCAN+U (U = 1 eV on Cr) on a slab, with HSE06 for the band edges that are marked so", "program": "dft", "known_error": "Magnets with a gap are untested, and on ten faces of other crystals ionisation energies were on average 0.8 eV too low in r²SCAN and 0.4 eV off in HSE06, and up to 1.7 and 1.1 too low. No slab in those tests had a U."}, "notes": ["The slab was started in the crystal's magnetic order, and no other was tried at the face.", "The band edges are the crystal's own, and leave out the face's states in the gap.", "The moments are sizes, for each element's outermost atoms, however deep those lie. Each is within a sphere whose radius is about 0.4 of its atom's shortest bond, so a change in that bond at the face changes the value by that alone.", "The cut breaks 6.2 Y–O (2.29 Å), 3.1 Cr–O (1.97 Å) and 3.1 Se–O (1.80 Å) bonds per nm², for the two new faces together.", "With a U, the d or f electrons at a face may have several states, and no other was sought.", "The slab is bare and stoichiometric. A learned potential (PET-OMat) chose its cut and starting positions, from which r²SCAN+U relaxed it, with its middle held. A reconstruction may have been missed.", "The remaining notes are on the crystal's structure and ground state.", "In our tests on oxides, the gap in r²SCAN with a U missed measured ones by 0.5 eV on average, and was about as often too wide as too narrow.", "r²SCAN+U can choose the wrong magnetic order, or give one to a crystal that really has none."], "caution": "Some of these results are doubtful; see the notes after them.", "values": {"surface_energy_J_per_m2": 1.2, "ionisation_energy_eV": 6.63, "electron_affinity_eV": 4.17, "ionisation_energy_hse06_eV": 7.57, "electron_affinity_hse06_eV": 3.76, "gap_at_face_eV": 0.88, "filled_surface_states_above_valence_top_eV": 1.18, "empty_surface_states_below_conduction_bottom_eV": 0.41, "tensile_surface_stress_averaged_over_directions_N_per_m": 1.3, "outer_atoms_move_out_from_slab_middle_A": {"O": -0.01}, "moment_within_spheres_of_topmost_atoms_μB": {"Cr": 2.24}, "their_moment_within_spheres_in_the_crystal_μB": {"Cr": 2.37}}, "structure": {"cell": {"a": 4.969, "c": 9.638}, "sites": [["Y", "2b", 0, 0, 0], ["Cr", "2c", "1/3", "2/3", 0.25], ["Se", "2d", "2/3", "1/3", 0.25], ["O", "12i", 0.0249, 0.3788, 0.6437]], "relaxed_in": "r²SCAN+U (U = 1 eV on Cr)", "starting_structure": "a calculated one from the Open Quantum Materials Database", "slab": {"atoms": 108, "thickness_A": 19.3, "surface_cell": {"a": 4.97, "b": 12.92, "gamma": 90.0}}}, "ground_state": {"method": "r²SCAN+U", "program": "dft", "energy_above_hull_meV_per_atom": 39, "magnetic_order": "antiferromagnetic"}, "notes_on_the_results": {"notes": ["The face's states suggest that broken Se–O bonds are left dangling, and a face that rebonds can have a far lower energy and other band edges."]}, "run_times": {"this_property": ["The learned potential PET-OMat, first guess at the structure, which DFT may not use (36 atoms): 10 s on 4 vCPUs (AMD EPYC).", "The learned potential PET-OMat, screening and relaxations of candidate slabs, 4 runs: from 2.9 min (at most 96 atoms, 1 face) to 18 min (at most 200 atoms, 9 faces) on 16 vCPUs, summing to 29 min.", "r²SCAN+U relaxation in a fixed cell, 5 runs (spin-polarised, cell with vacuum): from 55 s (72 atoms, 8 k-points, 5 steps) to 5.1 min (108 atoms, 8 k-points, 6 steps) on 16 vCPUs, summing to 14 min.", "r²SCAN+U single point, 10 runs (spin-polarised): from 17 s (36 atoms, 45 k-points) to 2.6 min (108 atoms, 15 k-points, cell with vacuum) on 16 vCPUs, summing to 13 min.", "r²SCAN+U single point with band energies, 3 runs (spin-polarised): from 12 s (36 atoms, 20 k-points, bands at 1 k-point) to 5.5 min (108 atoms, 15 k-points, bands at 29 k-points, cell with vacuum) on 16 vCPUs, summing to 9.1 min.", "HSE06 single point with band energies (36 atoms, 20 k-points, bands at 3 k-points, spin-polarised): 3.8 min on 16 vCPUs (Intel Xeon).", "HSE06 single point, 2 runs (72 atoms, spin-polarised, cell with vacuum): 9.3 min (6 k-points) and 11 min (8 k-points) on 16 vCPUs (Intel Xeon).", "Together these used 24 vCPU-hours.", "These runs were for 3 cuts of its faces together."]}}